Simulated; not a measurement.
{"formula": "Rb3Sr2NpSe6", "space_group": "C2/m", "property": "Mössbauer parameters", "of": {"nucleus": "237Np"}, "method": {"name": "r²SCAN+rVV10", "program": "dft", "known_error": "In our tests its isomer shifts missed 6 measured ones by 6 mm/s on average, of a range of 92."}, "notes": ["The parameters are for atoms at rest. They are calculated with harder PAW data than usual. Velocities are for the γ ray of 59.54 keV. The coupling is eQVzz, for the ground level's tabulated quadrupole moment Q of +3886 mb (Stone, IAEA, INDC(NDS)-0833, 2021).", "The isomer shift is against NpAl₂, from the density at the nucleus by a straight line that is fitted to the measured shifts of 6 sites. So few sites, of which only one is in a metal, make the known error itself unsure. The one of Np(VI) was missed by 16 mm/s when it was left out of the fit. We haven't compared this nucleus's calculated couplings with measured ones.", "Spin–orbit coupling is left out, which can move the gradients at and beside Np. In our tests it moved some heavy elements' by next to nothing, and Bi's in Bi₂Se₃ by over half.", "The gradients are those of the magnetic state, whose order, uneven filling of the orbitals or slight distortion can give a site a gradient or an asymmetry that the structure's symmetry forbids.", "The remaining notes are on the crystal's structure and ground state.", "A partly filled 5f shell has several states in r²SCAN, and a calculation can end in one that is up to 0.1 eV per atom above the lowest, with another gap and another ranking of the magnetic orders.", "The ground state's moments on neptunium are the spins alone, without the orbital moments that spin–orbit coupling brings. The real moments on neptunium, and their order, may be quite different, or they may vanish.", "r²SCAN puts the filled 5f levels of neptunium too high and the empty ones too low, so the real gap may be much wider than r²SCAN's.", "With spin–orbit coupling a gap in r²SCAN+rVV10 is usually too narrow, so it needn't be nearer the real one than the gap without.", "r²SCAN+rVV10 can choose the wrong magnetic order, or give one to a crystal that really has none."], "caution": "The crystal's structure or ground state is in some doubt; see the notes after the results.", "values": {"sites": {"Np": {"isomer_shift_mm_per_s": -12, "quadrupole_coupling_mm_per_s": null}}}, "structure": {"cell": {"a": 7.591, "b": 13.131, "c": 8.284, "beta": 107.79}, "sites": [["Rb", "2a", 0, 0, 0], ["Rb", "4g", 0, 0.3255, 0], ["Sr", "4h", 0, 0.1659, 0.5], ["Np", "2d", 0, 0.5, 0.5], ["Se", "4i", 0.269, 0, 0.7051], ["Se", "8j", 0.2185, 0.3488, 0.7027]], "relaxed_in": "r²SCAN+rVV10", "starting_structure": "a calculated one from the Alexandria database"}, "ground_state": {"method": "r²SCAN+rVV10", "program": "dft", "energy_above_hull_meV_per_atom": 25, "magnetic_order": "antiferromagnetic"}, "notes_on_the_results": {"notes": ["At Np the calculation gives a quadrupole coupling eQVzz of +11.03 mm/s, from Vzz = +5.64 at 53° to its shortest bond (to Se) and η = 0.22, with Vzz in 10²¹ V/m².", "No quadrupole coupling is given as a value, since the f shell may be partly filled, and this calculation can't be relied on for which of its orbitals are filled.", "No hyperfine field is given, since at Np it usually comes mostly from the 5f electrons' orbital moment, which needs spin–orbit coupling.", "The remaining notes are on the crystal's structure and ground state.", "The ground state's band edges weren't searched for again with spin–orbit coupling, so its gap with that may be too wide."]}, "run_times": {"this_property": ["r²SCAN+rVV10 single point with electric field gradients (24 atoms, 60 k-points, spin-polarised, 800 eV cutoff): 13 min on 16 vCPUs (Intel Xeon)."]}}